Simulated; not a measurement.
{"formula": "Ga2AsP", "space_group": "R3m", "property": "vacancy", "of": {"defect": "P vacancy", "charge": 0}, "method": {"name": "r²SCAN supercell, relaxed in a fixed cell", "program": "our DFT code", "known_error": "In 25 pure metals the vacancy's energy was 0.3 eV from the measured one on average and up to 1.1 eV off, and five vacancies other than O's in compounds with a gap were 0.2 to 1.1 eV too low; no alloy or metallic compound was checked, and of magnetic compounds only two oxides, whose O vacancies were 0.3 and 0.9 eV too high."}, "notes": ["It is in a supercell of 64 atoms that repeats every 11.1 Å.", "In the compound the chemical potential of P is at most its element's, and wherever it is lower, the vacancy costs less by as much.", "Only the neutral defect was calculated, though in a crystal with a gap a charged one may cost less.", "The remaining notes are on the crystal's structure and ground state.", "The gap in r²SCAN is typically 20 to 30% too narrow, by our tests."], "caution": "Some of these results are doubtful; see the notes after them.", "values": {"formation_energy_with_its_atom_put_in_its_element_eV": 3.98, "the_same_with_no_atom_moved_eV": 4.23, "element_as": "black P (space group Cmce; measured enthalpies usually start from red P or else from white P, which lies higher)", "change_of_net_moment_muB": 1.0, "is_lower_by_another_search": true}, "structure": {"cell": {"a": 3.93, "c": 19.261}, "sites": [["Ga", "3a", 0, 0, 0], ["Ga", "3a", 0, 0, 0.4952], ["As", "3a", 0, 0, 0.6224], ["P", "3a", 0, 0, 0.1226]], "relaxed_in": "r²SCAN", "starting_structure": "a calculated one from the Materials Project"}, "ground_state": {"method": "r²SCAN", "program": "our DFT code", "energy_above_hull_meV_per_atom": 10, "magnetic_order": "none"}, "notes_on_the_results": {"notes": ["Relaxing moves the nearest atoms: 4 Ga by 0.04 to 0.63 Å inwards. The distances that shorten by 0.4 Å or more, to under 3.6 Å, are 3 Ga–Ga from 3.86 to 3.29 Å.", "The crystal's gap in r²SCAN is 1.46 eV, and the vacancy leaves 1.0 electrons in it, about 0.6 eV above the valence band (from 0.4 to 0.9 eV in this cell), and 4.0 empty states in it, about 1.0 eV above the valence band (from 0.4 to 1.4 eV in this cell).", "The final run's finer k-points raised the vacancy's energy by 0.21 eV, which is included. A learned potential (PET-OMat) gave DFT its first guess, and found no other low minimum by pushing the atoms around this vacancy. From the undistorted crystal, DFT reached the same energy.", "Our separate study of its charges, by VASP in the same functional, gave the neutral vacancy 3.62 eV against its element. So a lower form may have been missed here, though that study's supercell and single k-point may account for a few tenths of an eV.", "The remaining notes are on the crystal's structure and ground state.", "Another structure of this formula, one from Alexandria in space group I-42d, lies 6 meV per atom below the crystal."]}, "run_times": {"this_property": ["The learned potential PET-OMat, relaxations of a supercell with a vacancy (63 atoms, 1 defect position): 32 s on 16 vCPUs (Intel Xeon).", "Our DFT code, r²SCAN relaxation in a fixed cell, 5 runs (4 k-points): from 21 s (64 atoms, 5 steps) to 27 s (63 atoms, spin-polarised, 2 steps) on 16 vCPUs (AMD EPYC), summing to 2.0 min.", "Our DFT code, r²SCAN single point, 6 runs (63 atoms, spin-polarised): from 21 s (4 k-points) to 87 s (3×3×3 k-mesh) on 16 vCPUs (AMD EPYC), summing to 3.6 min.", "Our DFT code, r²SCAN single point, 2 runs (4 atoms): 6 s (432 k-points) and 10 s (64 k-points) on 4 vCPUs (AMD EPYC).", "Together these used 1.7 vCPU-hours.", "Its runs, timed or not, include those on the perfect crystal, but not any shared ones behind its element's energy."]}}